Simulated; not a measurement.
{"formula": "NiFeSe4", "space_group": "P2_1/c", "property": "relaxed structure and formation energy", "method": {"name": "r²SCAN", "program": "dft", "known_error": "On compounds other than oxides and halides in our tests, it missed measured formation enthalpies by 0.06 eV per atom and volumes by 1.6% on average. Its competing phases and elements may have used one too. Put on one zero, their energies agreed within 0.13 meV per atom in nine of ten, but about one magnetic run in fifty ended in another state."}, "notes": ["A learned potential took the relaxation's first steps, and DFT finished it. No distortion of lower symmetry was looked for, except any that an order of spins or orbitals brings, so the crystal may be unstable against one.", "The hull is built from a list of measured and predicted phases of these elements, in the same method. Most of those were relaxed by a learned potential and then loosely by DFT, which in a few left the potential's cell as it was.", "In our tests the cohesive energies of 22 transition metals missed by 0.4 eV per atom on average, and a compound carries its elements' errors in proportion.", "A label such as Se1 counts that element's sites, in the structure's order.", "The formation energy is relative to ferromagnetic fcc Ni, ferromagnetic bcc Fe and trigonal Se.", "Our list of phases has no other structure of this formula, so none was compared.", "The relaxed crystal is itself among the listed phases, one from the Materials Project.", "r²SCAN's large moments can open a gap in a chalcogenide or pnictide of Fe, Co or Ni that is really a metal, as FeSe is, though a real gap may also be over twice as wide.", "r²SCAN can choose the wrong magnetic order, or give one to a crystal that really has none."], "values": {"formation_energy_eV_per_atom": -0.304, "energy_above_hull_meV_per_atom": 20, "cohesive_energy_eV_per_atom": 3.54, "band_gap_eV": 0.49, "gap_is_direct": false, "least_direct_gap_eV": 0.74, "density_g_per_cm3": 6.95, "volume_Å3_per_atom": 17.14, "magnetic_order": "antiferromagnetic", "kind_of_order_is_decided_in_this_method": true, "net_moment_μB_per_formula_unit": 0.0, "dimensions_of_bonding": 3, "is_polar": false, "nearest_neighbours_Å": {"Fe–Se": 2.4, "Ni–Se": 2.49}, "neighbours": {"Ni": "6 Se (4 at 2.49 and 2 at 2.54 Å) [NiSe₆ octahedron, angles 85 to 95°]", "Fe": "6 Se (2 at 2.40 and 4 at 2.42 Å) [FeSe₆ octahedron, angles 85 to 95°]", "Se1": "1 Fe at 2.40 Å, 1 Se at 2.40 Å and 2 Ni at 2.49 Å", "Se2": "2 Fe at 2.42 Å, 1 Se at 2.45 Å and 1 Ni at 2.54 Å"}, "lowest_mixture_of_other_formulas": [{"formula": "NiSe2", "space_group": "Pa-3", "share_of_atoms": 0.5, "formation_energy_eV_per_atom": -0.325, "structure_is_from": "the Materials Project"}, {"formula": "Fe4Se5", "space_group": "P4/n", "share_of_atoms": 0.375, "formation_energy_eV_per_atom": -0.429, "structure_is_from": "our own calculations"}, {"formula": "Se", "share_of_atoms": 0.125}], "energy_above_that_mixture_meV_per_atom": 20}, "structure": {"cell": {"a": 5.92, "b": 5.901, "c": 5.89, "beta": 90.31}, "sites": [["Ni", "2a", 0, 0, 0], ["Fe", "2d", 0.5, 0, 0.5], ["Se", "4e", 0.1261, 0.1128, 0.3874], ["Se", "4e", 0.391, 0.6248, 0.3744]], "relaxed_in": "r²SCAN", "before_relaxation": {"source": "a calculated one from the Alexandria database", "space_group": "P2_1/c", "cell": {"a": 5.861, "b": 5.886, "c": 5.868, "beta": 90.4}, "sites": [["Ni", "2a", 0, 0, 0], ["Fe", "2d", 0.5, 0, 0.5], ["Se", "4e", 0.131, 0.1207, 0.3823], ["Se", "4e", 0.3834, 0.629, 0.3698]]}}, "notes_on_the_results": {"notes": ["Through its 6 Se, Ni shares corners with 4 Ni (Ni–Se–Ni 114°) and 8 Fe. Through its 6 Se, Fe shares corners with 8 Ni and 4 Fe (Fe–Se–Fe 119°).", "The band gap is indirect, from a point near k = (0.1, 0.48, −0.11) to Γ. The least direct gap lies at Γ. Here k is in the reciprocal axes of the conventional cell."]}, "run_times": {"relaxation_and_ground_state": ["The learned potential PET-OMat, first guess at the structure, which DFT may not use (12 atoms): 13 s on 4 vCPUs (AMD EPYC).", "r²SCAN single point, 2 runs (12 atoms): 18 s (150 k-points, light settings) and 19 s (48 k-points, spin-polarised) on 4 vCPUs (AMD EPYC).", "r²SCAN single point, 33 runs (spin-polarised): from 11 s (12 atoms, 144 k-points, light settings) to 53 s (24 atoms, 72 k-points, light settings) on 16 vCPUs (AMD EPYC), summing to 16 min.", "r²SCAN relaxation, 4 runs (12 atoms, spin-polarised): from 30 s (96 k-points, 5 steps) to 43 s (168 k-points, 6 steps) on 16 vCPUs (AMD EPYC), summing to 2.4 min.", "r²SCAN single point with band energies, 2 runs (12 atoms, 200 k-points, spin-polarised): 38 s (bands at 60 k-points) and 55 s (bands at 344 k-points) on 16 vCPUs (AMD EPYC).", "Together these used 5.3 vCPU-hours."]}}